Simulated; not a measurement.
{"formula": "AgFe2F8", "space_group": "C2/m", "property": "electronic permittivity and Born charges", "method": {"name": "HSE06 perturbation theory, with the ions held, on the structure from r²SCAN+U (U = 2.5 eV on Fe), in its magnetic order", "program": "dft", "known_error": "In our tests of HSE06 on 15 magnetic insulators, beside four in which it gave no value or didn't finish, the electronic permittivity was typically 6% from the measured one, and no crystal's mean error was much over 10%, except in two compounds of Eu, whose values were 20 and 51% too high, but no tested crystal had a moment on a 4d or 5d metal."}, "notes": ["The indices and the reflectance, at normal incidence, hold well below the gap and above the vibrations, and the polarisability is by Clausius and Mossotti's relation. A single permittivity is a mean over directions, and the single index and the reflectance follow from the mean electronic permittivity. The principal indices are listed lowest first, and the birefringence is their spread.", "Tensors have x along a and y in the plane of a and b, and a Born tensor is that of the atom at its site's listed position, with a row for each direction of the field. An element's sites are numbered in the structure's order.", "The structure's stability wasn't tested in HSE06.", "The remaining notes are on the crystal's structure and ground state.", "r²SCAN+U can choose the wrong magnetic order, or give one to a crystal that really has none."], "caution": "Some of these results are doubtful; see the notes after them.", "values": {"electronic_permittivity": 3.01, "refractive_index": 1.74, "principal_refractive_indices": [1.643, 1.667, 1.888], "birefringence": 0.244, "reflectance_below_the_gap": 0.072, "electronic_polarisability_Å3_per_formula_unit": 13.1, "electronic_permittivity_tensor": [[3.35, 0, -0.37], [0, 2.78, 0], [-0.37, 0, 2.92]], "born_charges_e": [{"site": "Ag", "mean": 2.56, "tensor": [[2.98, 0, -0.09], [0, 1.81, 0], [-0.48, 0, 2.89]]}, {"site": "Fe", "mean": 3.65, "tensor": [[4.03, 0, -0.67], [0, 3.86, 0], [-0.35, 0, 3.07]]}, {"site": "F1", "mean": -1.25, "tensor": [[-1.83, 0, 0.98], [0, -0.57, 0], [1.0, 0, -1.36]]}, {"site": "F2", "mean": -1.21, "tensor": [[-1.93, 0, 0.29], [0, -0.7, 0], [0.3, 0, -1.0]]}, {"site": "F3", "mean": -1.24, "tensor": [[-0.88, 0.02, -0.28], [0.08, -1.75, -0.23], [-0.35, -0.02, -1.08]]}]}, "structure": {"cell": {"a": 8.207, "b": 6.309, "c": 5.372, "beta": 100.27}, "sites": [["Ag", "2a", 0, 0, 0], ["Fe", "4i", 0.3167, 0, 0.5523], ["F", "4i", 0.2007, 0, 0.828], ["F", "4i", 0.4412, 0, 0.2775], ["F", "8j", 0.1423, 0.192, 0.3433]], "relaxed_in": "r²SCAN+U (U = 2.5 eV on Fe)", "starting_structure": "a calculated one from the Alexandria database"}, "ground_state": {"method": "r²SCAN+U", "program": "dft", "energy_above_hull_meV_per_atom": 82, "magnetic_order": "antiferromagnetic"}, "notes_on_the_results": {"notes": ["Where the gap without exact exchange is narrow or closed, as it is here, HSE06's electronic permittivity can be far off.", "The remaining notes are on the crystal's structure and ground state.", "The crystal has moments on Ag, which has no U, and in our tests on such compounds the gap in r²SCAN+U was typically a third of HSE06's."]}, "run_times": {"this_property": ["HSE06 single point (22 atoms, 30 k-points, spin-polarised): 84 s on 16 vCPUs (Intel Xeon).", "HSE06 DFPT permittivity and Born charges with their ground state (22 atoms, 30 k-points, further k-points of its own for the field's response, spin-polarised): 8.7 min on 32 vCPUs (Intel Xeon).", "Together these used 5.0 vCPU-hours."]}}